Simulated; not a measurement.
{"material": "amorphous SiO₂/largely crystalline HfO₂ with an oxide layer of Ca, at 3.6×10¹⁴ cations/cm²", "family": "thinner and thicker dipole layers between amorphous silica and largely crystalline hafnia", "design": {"dopant": "Ca", "codopant": null, "share": 50, "cations": 4}, "added_cations_1e14_per_cm2": {"Ca": 3.63}, "method": "Learned potentials made this structure. NEP89 quenched the two films, and PET-MAD relaxed them, and then, with every mass set to 25 u, melted the middle of the stack at 5000 K, held it at 3200 K for 4.5 ps, cooled it to 1400 K in 9 ps and then to 100 K, and relaxed it. r²SCAN at 500 eV (PAW, Γ point, dipole correction) then relaxed it for up to 12 steps, towards 0.12 eV/Å. Atoms tagged 0 stayed where the potentials put them, and those tagged 2 moved as one body. The undoped stacks' and crystalline oxides' values were calculated beforehand in the DFT code, with the same PAW files. A threshold shift is the vacuum step of a blank, which is the same stack with a layer of HfO₂, less this stack's. The blank's layer has as many cations as this one. What HSE06 adds to the blank is taken from a blank with eight. No cell was tested for whether bonds still join the silica to the hafnia.", "check_against_measurements": "At this dose the method failed its check. With La, Al and Y, mean shifts from the blank were 0.165 V off, where predicting no shift gives 0.166, though the three came out in the measured order. From the stack with no layer, which wasn't the check's zero, they were 0.05 V off. The measured values were interpolated or scaled from other doses, and the other elements and quantities are unchecked at this one. No measured shift was compared for Ca.", "limits": "There is no silicon channel, gate metal or fixed charge, and the layer was put at the interface by hand. The potentials have no explicit long-range electrostatics. PET-MAD's energies favour large dipoles more than r²SCAN's do, so it probably exaggerates differences between layers. The slab's free faces can set its gap. The melt's height is fixed by an assumed volume for each oxide, which the added thickness mostly repeats.", "note": "This is one small glass. Its step scatters from glass to glass by 0.6 to 1.2 V, depending on the layer, so only the mean of many is a prediction. A state's shares are as the DFT code divides it among the atoms, and another division would give other shares.", "zero_of_the_shifts": "The blank only adds HfO₂ to HfO₂, which should shift nothing, yet its vacuum step lies 0.21 ± 0.05 V from that of the stack with no layer, for an unknown cause. So the zero of these shifts is unsure by about that much, and those from the blank were mostly more negative than the measured ones.", "threshold_shift_of_all_cells_V": {"mean": -0.455, "standard_error": 0.08, "cells": 128, "mean_from_the_stack_with_no_layer": -0.241}, "r2SCAN": {"vacuum_step_hafnia_less_silica_eV": -0.721, "slab_gap_eV": 4.037, "highest_filled_state_shares": {"O": 0.95, "Si": 0.0, "Hf": 0.04, "Ca": 0.0}, "lowest_empty_state_shares": {"O": 0.41, "Si": 0.01, "Hf": 0.57, "Ca": 0.01}, "threshold_shift_V": -1.234, "largest_force_left_eV_per_angstrom": 0.106, "dopants": {"Ca": {"effective_coordination_number": 4.25, "oxygen_bond_angstrom": 2.289, "share_of_its_oxygens_on_Si": 0.62, "share_of_its_oxygens_on_Hf": 0.69}}, "Si_O_Si_bridges": 43, "oxygens_on_one_Si": 10, "O_O_bonds": 0}, "structure_from_the_learned_potentials": {"cell_angstrom": [10.5, 10.5, 27.0], "elements": "O O O O O Si O Si O O O O Si O Si O Si O Si O O O O Si O Si Si Si O Si O O O Si O Si Si O Si Si O O Si O O Si O Si O O O O O O O Si Si O O O O Si O O O O O O Si O O Si O O O O Hf O Hf Hf Hf Hf O O O O O O O Hf O O O O O O Hf O Hf Hf O O O O O O Hf O O O O Hf O Hf O O O Hf O Hf O O O O Hf O O O O O Hf Hf Hf O O Hf Hf O O Hf O Hf Hf Hf Ca O O Ca Ca O Ca O", "tags": "11101000101010011001111111101001000111111101001000110011101000000100001011211122222121222121112122121111212211212121222222112212221211111211211211111111", "positions_angstrom": [[3.327, 2.144, 9.784], [2.512, 7.829, 9.837], [6.006, 8.488, 10.656], [7.817, 4.798, 7.855], [9.819, 5.504, 12.814], [1.522, 1.25, 6.104], [5.402, 3.393, 7.598], [4.64, 0.647, 6.236], [6.479, 2.362, 12.966], [2.52, 8.545, 5.284], [4.417, 4.606, 9.61], [1.077, 5.396, 6.585], [4.104, 0.837, 9.196], [9.558, 6.74, 7.816], [8.636, 4.002, 6.699], [9.516, 1.006, 9.214], [2.858, 7.907, 11.404], [3.071, 0.876, 5.99], [10.462, 2.067, 8.458], [3.846, 9.174, 11.847], [1.534, 8.149, 12.303], [7.459, 6.925, 9.173], [2.479, 2.288, 14.183], [8.611, 5.663, 11.844], [1.51, 1.824, 11.781], [0.466, 9.352, 12.739], [1.27, 1.596, 13.381], [1.106, 8.886, 6.002], [4.656, 4.399, 12.89], [4.436, 5.568, 5.603], [0.708, 10.421, 5.542], [0.767, 2.951, 9.58], [4.964, 9.688, 5.602], [10.241, 6.297, 6.397], [1.336, 2.779, 5.499], [7.264, 0.983, 12.762], [5.304, 9.733, 11.352], [8.029, 0.999, 11.324], [3.254, 5.072, 12.403], [9.107, 0.1, 10.491], [3.577, 6.556, 11.833], [9.0, 5.209, 10.247], [2.011, 4.146, 6.131], [10.327, 10.09, 11.424], [1.316, 8.785, 7.628], [4.153, 4.334, 8.083], [2.446, 4.17, 11.325], [5.995, 3.208, 6.074], [0.04, 7.7, 5.619], [4.352, 5.691, 7.224], [8.123, 7.266, 11.687], [6.09, 10.26, 12.683], [7.597, 3.036, 5.968], [9.241, 5.176, 5.73], [2.955, 10.222, 9.161], [2.02, 2.793, 10.598], [7.515, 7.984, 10.36], [9.753, 3.099, 7.44], [8.369, 9.285, 9.929], [5.626, 4.54, 5.209], [3.855, 8.33, 7.523], [4.02, 8.399, 5.893], [4.667, 7.1, 5.157], [5.421, 1.825, 5.47], [1.115, 1.322, 7.649], [5.18, 0.52, 10.385], [2.792, 3.655, 7.484], [5.012, 0.698, 7.82], [2.661, 8.774, 8.546], [3.067, 4.83, 5.089], [10.383, 2.139, 13.99], [8.626, 5.834, 8.785], [7.385, 2.896, 15.603], [5.918, 5.585, 18.161], [2.294, 1.942, 21.909], [5.904, 3.081, 17.882], [3.936, 9.628, 17.748], [5.753, 7.941, 14.534], [7.543, 8.34, 21.482], [2.292, 5.754, 20.387], [0.543, 8.341, 21.485], [0.543, 3.09, 21.485], [7.543, 6.867, 20.094], [3.678, 8.217, 16.138], [0.542, 9.592, 19.9], [7.654, 8.005, 16.507], [0.544, 1.618, 20.095], [5.794, 7.195, 21.908], [0.544, 4.341, 19.902], [5.734, 7.112, 16.29], [9.291, 9.634, 21.856], [4.419, 0.317, 16.04], [2.301, 5.501, 18.352], [9.945, 8.592, 13.662], [9.292, 1.942, 21.908], [3.941, 5.612, 16.29], [4.044, 8.34, 21.486], [7.542, 1.617, 20.094], [5.859, 1.599, 16.506], [5.792, 5.753, 20.387], [4.8, 3.264, 15.438], [5.584, 8.378, 17.889], [6.891, 5.364, 15.722], [7.514, 0.418, 16.364], [2.292, 7.193, 21.911], [7.295, 4.851, 12.414], [5.792, 0.504, 20.384], [9.293, 7.193, 21.91], [5.747, 0.385, 18.255], [2.264, 0.319, 18.219], [4.041, 4.34, 19.903], [0.644, 9.634, 17.68], [7.542, 9.591, 19.899], [2.268, 6.966, 16.899], [4.041, 9.59, 19.901], [9.557, 3.004, 17.034], [2.29, 9.635, 21.859], [2.292, 0.505, 20.385], [0.543, 6.868, 20.096], [9.293, 0.505, 20.383], [5.793, 1.944, 21.909], [5.792, 4.385, 21.861], [9.274, 10.203, 18.322], [9.285, 5.327, 18.149], [7.543, 3.089, 21.485], [4.043, 1.618, 20.096], [1.114, 5.178, 16.052], [4.042, 6.866, 20.098], [7.54, 4.34, 19.902], [2.29, 4.384, 21.862], [9.248, 1.53, 15.543], [9.293, 5.754, 20.386], [7.558, 4.372, 17.442], [2.55, 3.274, 17.146], [2.363, 5.28, 13.745], [2.831, 3.909, 15.209], [4.209, 4.299, 17.851], [9.292, 4.383, 21.858], [2.347, 8.319, 18.303], [7.408, 9.49, 17.8], [5.793, 9.635, 21.858], [0.503, 4.223, 17.713], [6.327, 4.043, 14.175], [4.043, 3.089, 21.486], [7.847, 8.738, 14.347], [0.109, 0.328, 16.167], [1.435, 10.446, 13.49], [4.071, 9.444, 14.312], [5.86, 3.736, 10.922], [0.662, 7.996, 16.374], [0.418, 6.582, 14.231], [8.219, 0.518, 13.935]]}, "structure_after_r2SCAN": {"cell_angstrom": [10.5, 10.5, 27.0], "elements": "O O O O O Si O Si O O O O Si O Si O Si O Si O O O O Si O Si Si Si O Si O O O Si O Si Si O Si Si O O Si O O Si O Si O O O O O O O Si Si O O O O Si O O O O O O Si O O Si O O O O Hf O Hf Hf Hf Hf O O O O O O O Hf O O O O O O Hf O Hf Hf O O O O O O Hf O O O O Hf O Hf O O O Hf O Hf O O O O Hf O O O O O Hf Hf Hf O O Hf Hf O O Hf O Hf Hf Hf Ca O O Ca Ca O Ca O", "tags": "11101000101010011001111111101001000111111101001000110011101000000100001011211122222121222121112122121111212211212121222222112212221211111211211211111111", "positions_angstrom": [[3.316, 2.178, 9.694], [2.524, 7.772, 9.784], [5.934, 8.548, 10.399], [7.817, 4.798, 7.855], [9.539, 5.528, 12.902], [1.522, 1.25, 6.104], [5.402, 3.393, 7.598], [4.64, 0.647, 6.236], [6.448, 2.221, 12.888], [2.52, 8.545, 5.284], [4.41, 4.598, 9.61], [1.077, 5.396, 6.585], [4.083, 0.851, 9.172], [9.558, 6.74, 7.816], [8.636, 4.002, 6.699], [9.525, 0.964, 9.154], [2.884, 7.837, 11.343], [3.071, 0.876, 5.99], [10.462, 2.067, 8.458], [3.855, 9.121, 11.766], [1.548, 8.06, 12.212], [7.418, 6.899, 9.093], [2.557, 2.193, 14.037], [8.432, 5.646, 11.814], [1.584, 1.728, 11.665], [0.492, 9.274, 12.639], [1.34, 1.496, 13.263], [1.106, 8.886, 6.002], [4.545, 4.263, 12.929], [4.436, 5.568, 5.603], [0.708, 10.421, 5.542], [0.732, 2.968, 9.57], [4.964, 9.688, 5.602], [10.241, 6.297, 6.397], [1.336, 2.779, 5.499], [7.286, 0.879, 12.658], [5.284, 9.718, 11.253], [8.018, 0.936, 11.208], [3.23, 5.039, 12.35], [9.122, 0.036, 10.414], [3.634, 6.504, 11.781], [8.997, 5.258, 10.257], [2.011, 4.146, 6.131], [10.352, 10.031, 11.331], [1.316, 8.785, 7.628], [4.153, 4.334, 8.083], [2.406, 4.161, 11.265], [5.995, 3.208, 6.074], [0.04, 7.7, 5.619], [4.352, 5.691, 7.224], [7.901, 7.245, 11.646], [6.145, 10.121, 12.576], [7.597, 3.036, 5.968], [9.241, 5.176, 5.73], [2.957, 10.213, 9.177], [2.011, 2.782, 10.539], [7.438, 7.97, 10.259], [9.753, 3.099, 7.44], [8.39, 9.211, 9.869], [5.626, 4.54, 5.209], [3.855, 8.33, 7.523], [4.02, 8.399, 5.893], [4.667, 7.1, 5.157], [5.421, 1.825, 5.47], [1.115, 1.322, 7.649], [5.13, 0.589, 10.405], [2.792, 3.655, 7.484], [5.012, 0.698, 7.82], [2.661, 8.774, 8.546], [3.067, 4.83, 5.089], [10.444, 2.046, 13.844], [8.626, 5.834, 8.785], [7.467, 2.713, 15.432], [6.019, 5.38, 17.973], [2.439, 1.73, 21.711], [6.051, 2.866, 17.752], [4.08, 9.425, 17.574], [5.81, 7.701, 14.346], [7.688, 8.128, 21.284], [2.437, 5.541, 20.189], [0.688, 8.129, 21.287], [0.688, 2.877, 21.286], [7.689, 6.655, 19.896], [3.815, 8.027, 15.993], [0.688, 9.379, 19.702], [7.769, 7.836, 16.265], [0.689, 1.406, 19.897], [5.939, 6.983, 21.71], [0.689, 4.129, 19.704], [5.855, 6.92, 16.127], [9.436, 9.422, 21.658], [4.566, 0.116, 15.855], [2.442, 5.312, 18.16], [9.969, 8.523, 13.559], [9.437, 1.73, 21.71], [4.049, 5.444, 16.092], [4.189, 8.127, 21.288], [7.687, 1.405, 19.896], [5.988, 1.398, 16.357], [5.937, 5.541, 20.188], [4.873, 3.114, 15.413], [5.735, 8.179, 17.72], [7.01, 5.176, 15.594], [7.651, 0.234, 16.192], [2.438, 6.981, 21.713], [7.134, 4.744, 12.255], [5.937, 0.292, 20.186], [9.438, 6.981, 21.712], [5.888, 0.176, 18.063], [2.425, 0.14, 18.017], [4.186, 4.127, 19.705], [0.786, 9.487, 17.483], [7.688, 9.378, 19.701], [2.386, 6.794, 16.738], [4.186, 9.378, 19.703], [9.615, 2.853, 16.882], [2.436, 9.423, 21.661], [2.437, 0.292, 20.187], [0.688, 6.656, 19.898], [9.438, 0.293, 20.185], [5.938, 1.732, 21.711], [5.937, 4.173, 21.663], [9.416, 9.995, 18.116], [9.421, 5.155, 17.983], [7.688, 2.877, 21.287], [4.188, 1.405, 19.898], [1.187, 5.032, 15.911], [4.188, 6.654, 19.9], [7.686, 4.128, 19.704], [2.435, 4.172, 21.664], [9.34, 1.38, 15.391], [9.438, 5.542, 20.188], [7.715, 4.156, 17.315], [2.609, 3.119, 16.948], [2.298, 5.269, 13.649], [2.906, 3.832, 15.038], [4.358, 4.077, 17.639], [9.437, 4.171, 21.66], [2.481, 8.131, 18.137], [7.555, 9.284, 17.6], [5.938, 9.423, 21.66], [0.646, 4.022, 17.549], [6.353, 3.904, 14.114], [4.188, 2.877, 21.288], [7.843, 8.583, 14.096], [0.253, 0.237, 16.009], [1.482, 10.354, 13.37], [4.149, 9.233, 14.185], [5.72, 3.517, 10.914], [0.799, 7.865, 16.19], [0.348, 6.499, 14.228], [8.285, 0.401, 13.777]]}, "run_times": ["melt and quench of 2 cells with the learned potential PET-MAD, 64 runs (152 atoms): 1,801 to 5,402 s each on 4 vCPUs (AMD EPYC, Intel Xeon).", "r²SCAN relaxation, 128 runs (152 atoms): 85 to 883 s each on 16 vCPUs (AMD EPYC, Intel Xeon).", "HSE06 single point, 4 runs (152 atoms): 352 to 643 s each on 16 vCPUs (AMD EPYC, Intel Xeon)."]}